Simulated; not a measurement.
{"title": "The residual resistivity of HfN (rock salt) with Cu on sites of Hf, 12.0 for each 100 of all its sites, which is 24% of its Hf sites", "composition, at.%": {"Hf": 38.0, "N": 50.0, "Cu": 12.0}, "the perfect crystal": "HfN (rock salt), Fm-3m (225)", "series": ["The residual resistivity of HfN (rock salt) with Cu on sites of Hf", "The residual resistivity of HfN (rock salt) with defects, about 12 for each 100 of all the crystal's sites", "The residual resistivity of nitrides with Cu on sites of the other element, about 12 for each 100 of all the crystal's sites"], "method": "The Kubo–Greenwood formula, summed by our own script on the levels and velocities of plane-wave PAW DFT in VASP 6.6.1, in r²SCAN, PBEsol and LDA, all on structures that PBEsol relaxed at 520 eV on 2×2×2 k-points. Each method has one self-consistent run on each cell, on 8 other inequivalent k-points, at 400 eV, with a Gaussian smearing of 0.1 eV and the PBE PAW datasets N, Cu and Hf_pv. The runs have no spin, and no moments were tried. A periodic cell conducts perfectly by itself, so each one's conductivity, as a mean over directions, was summed with an added scattering rate η of 0.1 to 0.5 eV (a Lorentzian's half width), and fitted to 1/(ρ + aη) + cη. The result is the cells' mean ρ, and the extrapolation is our own. The atoms are at rest, so it leaves out phonons, as well as grain boundaries, surfaces, spin–orbit coupling and localisation beyond the cell.", "structures found by": "Three supercells of different shapes each had 104 Hf and 104 N sites. In each, 25 random Hf atoms were replaced by Cu. Each cell was shaken and relaxed on the learned potential PET-MAD, and PBEsol then relaxed its atoms and its cell. The disorder is frozen in, and wasn't annealed. We didn't calculate whether the crystal would hold so much, or would hold it in this form, so a real film may instead have other defects, clusters or a second phase.", "our tests": "We compared about 680 of our results with about 3 defects for each 100 sites, in PBEsol, with the dilute limit by another method and program, which they needn't match exactly. In hosts with ample carriers, about 530 defects with no spin gave a median of 0.99 times that limit, with four fifths between 0.78 and 1.22 times, and all between 0.3 and 2.5. Another 70 weak scatterers, whose limit is under 5 µΩ·cm, gave 0.8 to 2.3 times, and 34 that were run with spin 0.2 to 1.9. In semimetals and other hosts with few carriers, 46 gave 0.1 to 3.3 times. That leaves out the cases that we call unresolved and ten whose guests lay in another place, and no larger amount was compared. The functionals share these errors, so their spread is no bound on them.", "lab check": "This method narrowly passed its lab check on crystals. r²SCAN (or PBEsol, for three with moments) was off by a factor of 1.32 on average, where our limit for passing is 1.35, against the measured residual resistivities of 21 crystals with 2 to 26% of vacancies or solutes. It gave 0.6 to 1.3 times the measured value, but 3.5 times for one nitride whose perfect crystal is unstable. It put in the right order all ten pairs that differ only in amount, and whose measured values differ by over 20%. None had interstitials or exchanged atoms, and none was of NiAl, TiN, Ru, Mo, Rh or Ir.", "doubts": ["Some of these results are doubtful; see the notes after them."], "results": {"r²SCAN": {"the residual resistivity, in µΩ·cm": 220, "the same from each cell alone, µΩ·cm": [276, 211, 171], "the same from η of 0.2 to 0.6 eV, µΩ·cm": 238, "the same for the perfect crystal, which should give zero, µΩ·cm": 0.1, "states at the Fermi level, per eV and atom": 0.14, "the perfect crystal's states there": 0.28}, "PBEsol": {"the residual resistivity, in µΩ·cm": 208, "the same from each cell alone, µΩ·cm": [274, 196, 154], "the same from η of 0.2 to 0.6 eV, µΩ·cm": 224, "the same for the perfect crystal, which should give zero, µΩ·cm": 0.1, "states at the Fermi level, per eV and atom": 0.15, "the perfect crystal's states there": 0.29}, "LDA": {"the residual resistivity, in µΩ·cm": 208, "the same from each cell alone, µΩ·cm": [275, 197, 153], "the same from η of 0.2 to 0.6 eV, µΩ·cm": 223, "the same for the perfect crystal, which should give zero, µΩ·cm": 0.1, "states at the Fermi level, per eV and atom": 0.15, "the perfect crystal's states there": 0.29}}, "the methods' range, as % of their mean": 6, "the resistivity over the number of defects for each 100 of all the sites, µΩ·cm": {"r²SCAN": 18, "PBEsol": 17, "LDA": 17}, "each element's rough share of the states at the Fermi level within the atoms' spheres, in r²SCAN, %": {"Hf": 72, "N": 18, "Cu": 10}, "the relaxed cells, in PBEsol": {"density, g/cm³": 11.9, "the perfect crystal's density, g/cm³": 14.1, "swelling over the perfect crystal with as many sites, % by volume (unsure by 0.5 points or more)": 1.2, "the largest principal strain of any cell against the perfect crystal, at equal volumes, % (unsure by up to 2 points)": 0.8, "rms move of the atoms from their sites, Å": 0.34, "shortest and typical distance from an atom of the first element to the nearest of the second, Å": {"Cu–Cu": [2.4, 2.58], "Cu–Hf": [2.62, 2.74], "Cu–N": [1.82, 1.93], "Hf–Hf": [3.04, 3.12], "Hf–N": [2.0, 2.14], "N–N": [2.83, 2.98]}}, "the first cell": {"vectors, Å": [[6.773, -8.979, 6.792], [-11.252, -6.708, -0.001], [4.514, -6.732, -11.316]], "atoms, Å": [["N", -1.99, -17.72, -4.46], ["N", -2.22, -8.94, -9.11], ["N", 6.81, -15.85, -2.15], ["N", 9.16, -13.41, -2.15], ["N", 0.02, -17.87, -2.32], ["N", 2.34, -11.35, -6.81], ["N", 4.61, -8.93, -6.76], ["N", -4.52, -13.46, -6.8], ["N", 0.16, -15.65, -4.56], ["N", 2.06, -13.44, -4.74], ["N", 4.31, -11.03, -4.55], ["N", -4.69, -15.44, -4.5], ["N", 2.29, -15.76, -2.46], ["N", 4.46, -13.44, -2.46], ["N", 6.73, -11.04, -2.17], ["N", -2.26, -15.64, -2.21], ["N", -4.52, -9.0, -6.83], ["N", 4.66, -15.78, -0.28], ["N", 6.86, -13.42, 0.17], ["N", -2.3, -17.88, -0.08], ["N", -2.21, -11.14, -6.99], ["N", -0.14, -8.81, -6.76], ["N", 2.27, -6.55, -6.97], ["N", -6.86, -11.16, -6.83], ["N", -2.27, -13.32, -4.51], ["N", 0.08, -11.2, -4.39], ["N", 2.2, -9.08, -4.41], ["N", 4.53, -6.63, -4.54], ["N", -4.7, -11.1, -4.38], ["N", -0.16, -13.44, -2.41], ["N", 2.27, -11.15, -2.29], ["N", 4.47, -8.94, -2.3], ["N", -4.56, -13.37, -2.28], ["N", -0.16, -15.79, -0.08], ["N", 2.47, -13.4, 0.24], ["N", 4.49, -11.13, -0.06], ["N", -4.54, -15.66, -0.05], ["N", -4.65, -6.73, -4.39], ["N", 4.52, -13.32, 2.47], ["N", 6.71, -11.19, 2.14], ["N", -2.25, -15.65, 2.25], ["N", -2.26, -9.01, -4.52], ["N", 0.05, -6.71, -4.55], ["N", 2.2, -4.33, -4.56], ["N", -6.78, -8.91, -4.73], ["N", -2.27, -11.19, -2.13], ["N", 0.02, -9.0, -2.3], ["N", 2.25, -6.68, -2.2], ["N", -6.8, -11.23, -2.43], ["N", -2.37, -13.42, -0.02], ["N", 0.07, -11.14, -0.01], ["N", 2.28, -8.97, -0.04], ["N", 4.48, -6.77, -0.06], ["N", -4.36, -11.18, 0.0], ["N", 0.03, -13.42, 2.27], ["N", 2.29, -11.21, 2.12], ["N", 4.48, -8.96, 2.24], ["N", -4.51, -13.42, 2.25], ["N", -6.81, -6.78, -2.45], ["N", -4.41, -4.65, -2.25], ["N", 4.38, -11.19, 4.51], ["N", -4.54, -15.58, 4.5], ["N", -4.38, -8.95, -2.27], ["N", -2.24, -6.75, -2.16], ["N", -0.03, -4.55, -2.27], ["N", -8.97, -8.93, -2.49], ["N", -2.21, -8.98, -0.03], ["N", 0.03, -6.67, -0.04], ["N", 2.08, -4.55, -0.2], ["N", -6.54, -9.09, 0.14], ["N", -2.19, -11.19, 2.27], ["N", 0.06, -8.94, 2.27], ["N", 2.27, -6.73, 2.19], ["N", -6.55, -11.18, 2.22], ["N", -2.34, -13.42, 4.48], ["N", 0.01, -11.02, 4.49], ["N", 2.27, -8.76, 4.31], ["N", 4.53, -6.84, 4.32], ["N", 0.15, -17.89, -6.81], ["N", -6.75, -4.34, 0.05], ["N", 6.75, -18.13, -4.4], ["N", 9.08, -15.81, -4.61], ["N", 0.14, -20.15, -4.6], ["N", -4.41, -6.76, 0.0], ["N", -2.3, -4.48, 0.0], ["N", -0.22, -2.23, 0.17], ["N", -9.15, -6.55, -0.03], ["N", -4.5, -8.96, 2.3], ["N", -2.28, -6.71, 2.25], ["N", 4.35, -11.16, -9.04], ["N", -4.54, -15.54, -8.83], ["N", 2.3, -15.68, -6.82], ["N", 4.51, -13.4, -6.92], ["N", 6.54, -11.16, -6.74], ["N", -2.23, -15.51, -6.89], ["N", 2.33, -17.91, -4.58], ["N", 4.47, -15.78, -4.63], ["N", 6.99, -13.46, -4.78], ["N", -2.25, -13.43, -8.96], ["N", -0.02, -11.25, -9.19], ["N", 2.21, -8.95, -9.14], ["N", 4.48, -6.71, -9.08], ["N", -4.48, -11.16, -9.24], ["N", -0.02, -13.56, -6.85], ["Cu", 7.05, -15.22, -3.97], ["Cu", 9.03, -13.56, -4.12], ["Cu", -1.89, -18.29, -6.57], ["Cu", 4.98, -13.8, -4.48], ["Cu", 7.49, -11.33, -5.07], ["Cu", 6.75, -12.64, -3.14], ["Cu", -0.02, -11.57, -6.53], ["Cu", 1.58, -9.61, -6.77], ["Cu", -2.73, -15.8, -4.43], ["Cu", 2.57, -13.98, -1.63], ["Cu", 3.16, -15.39, 0.78], ["Cu", 5.04, -13.54, -0.55], ["Cu", -4.12, -11.07, -6.28], ["Cu", -1.91, -11.16, -4.91], ["Cu", 2.19, -7.38, -5.28], ["Cu", 0.7, -14.08, 0.0], ["Cu", -1.96, -6.76, -4.19], ["Cu", 0.09, -13.86, 4.92], ["Cu", 2.17, -11.51, 4.83], ["Cu", -7.1, -9.34, -1.73], ["Cu", 0.72, -2.19, -1.46], ["Cu", -7.26, -11.1, 0.34], ["Cu", 2.95, -4.44, 2.92], ["Cu", 2.13, -2.9, 0.78], ["Cu", -7.65, -7.62, -0.06], ["Hf", 6.85, -13.34, -6.78], ["Hf", 2.41, -20.16, -4.66], ["Hf", 4.64, -17.88, -4.63], ["Hf", -0.07, -13.45, -9.08], ["Hf", 2.17, -11.22, -9.03], ["Hf", 4.48, -8.96, -8.97], ["Hf", -0.16, -15.73, -6.76], ["Hf", 2.24, -13.47, -6.86], ["Hf", 4.48, -11.16, -6.72], ["Hf", 0.03, -17.9, -4.53], ["Hf", 2.33, -15.53, -4.57], ["Hf", 0.08, -20.15, -2.31], ["Hf", 2.34, -17.92, -2.24], ["Hf", 4.64, -15.54, -2.37], ["Hf", -4.46, -13.37, -9.06], ["Hf", -2.26, -11.23, -9.07], ["Hf", -0.02, -9.03, -8.99], ["Hf", 2.2, -6.69, -9.06], ["Hf", -4.39, -15.77, -6.66], ["Hf", -2.3, -13.3, -6.72], ["Hf", 4.52, -6.68, -6.79], ["Hf", -0.1, -13.45, -4.55], ["Hf", 2.22, -11.33, -4.54], ["Hf", 4.41, -8.89, -4.59], ["Hf", -2.3, -17.89, -2.4], ["Hf", 0.09, -15.59, -2.24], ["Hf", 4.49, -11.37, -2.42], ["Hf", 0.13, -17.92, -0.1], ["Hf", 6.67, -11.28, -0.04], ["Hf", -2.33, -8.92, -6.75], ["Hf", -0.03, -6.65, -6.77], ["Hf", 2.2, -4.42, -6.84], ["Hf", -4.46, -13.28, -4.57], ["Hf", -0.04, -8.97, -4.58], ["Hf", -4.55, -15.62, -2.34], ["Hf", -2.29, -13.39, -2.31], ["Hf", 0.01, -11.28, -2.22], ["Hf", 2.23, -8.91, -2.27], ["Hf", 4.43, -6.65, -2.33], ["Hf", -2.31, -15.6, -0.01], ["Hf", 2.29, -11.41, -0.09], ["Hf", 4.49, -8.97, -0.04], ["Hf", -2.27, -17.84, 2.21], ["Hf", -0.02, -15.65, 2.18], ["Hf", 2.22, -13.44, 2.34], ["Hf", 4.49, -11.22, 2.34], ["Hf", -6.82, -11.13, -4.61], ["Hf", -4.49, -8.91, -4.59], ["Hf", -0.07, -4.48, -4.47], ["Hf", -4.58, -11.12, -2.22], ["Hf", -2.21, -9.0, -2.34], ["Hf", 0.05, -6.75, -2.29], ["Hf", 2.24, -4.4, -2.33], ["Hf", -4.57, -13.35, -0.03], ["Hf", -2.13, -11.25, 0.05], ["Hf", 0.04, -8.93, -0.02], ["Hf", 2.26, -6.62, 0.01], ["Hf", -4.53, -15.68, 2.27], ["Hf", -2.15, -13.43, 2.26], ["Hf", 0.07, -11.25, 2.26], ["Hf", 2.26, -9.0, 2.2], ["Hf", 4.47, -6.6, 2.18], ["Hf", -2.16, -15.74, 4.5], ["Hf", 4.43, -9.0, 4.55], ["Hf", -4.72, -6.82, -2.23], ["Hf", -2.26, -4.49, -2.25], ["Hf", -4.51, -8.99, 0.0], ["Hf", -2.21, -6.75, 0.02], ["Hf", 0.0, -4.42, 0.01], ["Hf", -4.47, -11.18, 2.22], ["Hf", -2.17, -8.95, 2.25], ["Hf", 0.05, -6.65, 2.2], ["Hf", -4.56, -13.41, 4.54], ["Hf", -2.14, -11.2, 4.48], ["Hf", 0.2, -8.88, 4.55], ["Hf", -4.61, -4.58, -0.08], ["Hf", -2.4, -2.22, -0.09], ["Hf", 6.74, -8.96, 6.76], ["Hf", -6.82, -8.94, 2.21]]}, "notes_on_the_results": {"doubts": ["In PBEsol and LDA the cells differ so much that the value is over 15% unsure.", "In r²SCAN the cells have so few levels near the Fermi level that the extrapolation is doubtful.", "In the relaxation up to 11% of a cell's atoms on sites moved by over 0.6 Å, so the lattice has partly rebuilt itself, and the name says only how it began.", "A relaxation stopped early, with forces of up to 0.11 eV/Å and pressures of up to 0.1 GPa."]}, "run_times": ["relaxations with the learned potential PET-MAD, and not DFT, 4 runs (208 atoms): 17 to 153 s each on 4 vCPUs (AMD EPYC, Intel Xeon).", "PBEsol relaxation, in VASP, 12 runs (208 atoms): 1,002 to 20,837 s each on 32 vCPUs (AMD EPYC, Intel Xeon).", "r²SCAN single point with optical matrix elements, in VASP, 6 runs (208 atoms): 1,180 to 6,325 s each on 32 vCPUs (AMD EPYC, Intel Xeon).", "PBEsol single point with optical matrix elements, in VASP, 6 runs (208 atoms): 1,221 to 4,893 s each on 32 vCPUs (AMD EPYC, Intel Xeon).", "LDA single point with optical matrix elements, in VASP, 6 runs (208 atoms): 1,172 to 4,505 s each on 32 vCPUs (AMD EPYC)."]}